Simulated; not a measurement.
{"property": "migration barrier of a dopant or an impurity", "host": "TiO2", "host_structure": "rutile", "guest": "Sn", "defect": "interstitial Sn", "charge": 4, "unpaired_electrons": 0, "choice_of_charge": "A rough first look in r²SCAN tried the charges +4, +2 and 0, and set aside 0, for which it had no lowest form that held its carriers. This one was taken as the lowest of the rest over part of the gap. It needn't be the stable one at a given Fermi level.", "definition": "The highest point of the lowest path that was found on which the guest can travel without end in at least one direction, counted from the defect's lowest form (a form is a relaxed local minimum), at a fixed charge and spin. As for diffusion in equilibrium, the path needn't pass through that form, though a guest that starts there has to get out of it first. The guest may take a host atom's site while that atom stays beside it (within 3.3 Å for the lowest form, unless the path has a lower one, and about 4.5 Å on the way, or 0.3 Å more in the larger cell). It leaves out the energy to form the defect, and any trapping at others.", "method": "Plane-wave PAW DFT in our DFT code, on the host's r²SCAN lattice, with the supercell fixed and all atoms free. Forms were relaxed from many starts and joined by climbing-image elastic bands, in r²SCAN at 420 eV, in 72 sites with one mean-value k-point. The search then went on from its low forms and hops in 270 sites with one mean-value k-point. In all it took 86 relaxations and 61 bands in r²SCAN. r²SCAN's barrier is from single points on the deciding structures, at 520 eV with 2×2×2 k-points. HSE06's adds to each of those the change from r²SCAN to HSE06 in the 72-site cell, where both relaxed the forms and the bands. HSE06 had no search of its own. The barrier has no spin polarisation. Single points at 420 eV, with the searches' k-points, then tested the lowest form and the highest saddle against r²SCAN's triplet and, if that lay under 2.5 eV above, against a start with opposite spins. Warnings about magnetism can come from those. A charged cell has a uniform background, and no correction, which would nearly cancel in a barrier. There is no zero-point, thermal, spin–orbit or added dispersion term.", "known_errors": "Against measured barriers of interstitials, r²SCAN missed 13 in covalent semiconductors, mostly silicon, by 0.11 eV on average (at worst 0.75 too low); 5 of H, Li and He in TiO₂, SnO₂ and In₂O₃ by 0.42 eV on average (at worst 1.15 too low); and 10 loosely measured ones, most in nitrides, by 0.43 eV on average (at worst 1.15 too low). HSE06 did about as well. None was of a halogen or in HfO₂, ZrO₂ or Al₂O₃, and a measured barrier can include trapping or be along a harder direction. The search can miss a lower form or path. A second one, with other random starts and twice the effort, moved 3 of 97 barriers by over 0.1 eV. VASP, on the same structures, came within 0.02 eV of 18 r²SCAN barriers of closed-shell defects in hosts with a gap, on average, and 0.11 at worst.", "migration_barrier_eV": {"r2SCAN": 1.55, "HSE06": null}, "r2SCAN_barrier_is_for_travel": "along [1 0 0]", "why_null": {"HSE06": "In the smaller cell the highest point of its hop was an end that had to be held in place, so HSE06's change wasn't taken at a saddle."}, "directions": {"about": "These are r²SCAN's as relaxed, and those by extent count from form A. Directions and planes are in the conventional cell, and stand for their equivalents, which together may span more dimensions than one path does. All but the lowest had a lighter search, and so are upper bounds.", "r2SCAN_barriers_by_extent_of_travel_eV": {"along [1 0 0]": 1.55, "within the (0 0 1) plane": 1.72, "in all three dimensions": 1.91}, "if_it_never_rests_on_a_host_site": {"r2SCAN_barrier_eV": 0.78, "from_a_form_whose_r2SCAN_energy_is_eV": 1.13, "which_is": "Sn between the sites. Nearest to the guest are 4 O at 1.91 to 2.00 Å and 2 O at 2.25 Å."}}, "path": {"about": "Structures and energies here are r²SCAN's as relaxed, before the final single points, and energies count from form A. A letter stands for all of a form's copies by symmetry, and a hop may be taken either way. Up to five of the lowest forms are listed, with those on the path. Other atoms than those named may lie well off their sites.", "forms": {"A": {"r2SCAN_energy_eV": 0.0, "is": "Sn on a site of Ti, with a displaced Ti atom 3.5 Å from it. Nearest to the guest are 6 O at 2.04 to 2.06 Å."}, "B": {"r2SCAN_energy_eV": 0.25, "is": "Sn on a site of Ti, with a displaced Ti atom 3.7 Å from it. Nearest to the guest are 6 O at 2.02 to 2.08 Å."}, "C": {"r2SCAN_energy_eV": 0.53, "is": "Sn on a site of Ti, with a displaced Ti atom 3.0 Å from it. Nearest to the guest are 6 O at 1.99 to 2.11 Å."}, "D": {"r2SCAN_energy_eV": 0.96, "is": "Sn 0.3 Å from a site of Ti, with a displaced Ti atom 2.7 Å from it. Nearest to the guest are 6 O at 1.95 to 2.17 Å."}, "E": {"r2SCAN_energy_eV": 1.13, "is": "Sn between the sites. Nearest to the guest are 4 O at 1.91 to 2.00 Å and 2 O at 2.25 Å."}, "F": {"r2SCAN_energy_eV": 1.3, "is": "Sn between the sites. Nearest to the guest are 6 O at 1.94 to 2.07 Å."}, "G": {"r2SCAN_energy_eV": 1.6, "is": "Sn 0.3 Å from a site of Ti, with a displaced Ti atom 3.3 Å from it. Nearest to the guest are 6 O at 1.95 to 2.09 Å."}}, "hops": [{"hop": 1, "between": ["C", "B"], "largest_moves": "Ti by 1.2 Å", "r2SCAN_energies_along_it_eV": [0.53, 0.55, 0.68, 0.35, 0.25]}, {"hop": 2, "between": ["B", "A"], "largest_moves": "Ti by 1.5 Å", "r2SCAN_energies_along_it_eV": [0.25, 0.43, 0.62, 0.45, 0.17, 0.0]}, {"hop": 3, "between": ["D", "C"], "largest_moves": "Ti by 1.8 Å", "r2SCAN_energies_along_it_eV": [0.96, 1.26, 0.96, 0.66, 0.54]}, {"hop": 4, "between": ["E", "D"], "largest_moves": "Sn by 1.6 Å", "r2SCAN_energies_along_it_eV": [1.13, 1.35, 1.4, 1.34, 1.1, 0.96]}, {"hop": 5, "between": ["F", "E"], "largest_moves": "Ti by 1.4 Å", "r2SCAN_energies_along_it_eV": [1.3, 1.41, 1.55, 1.47, 1.29, 1.13], "is_the_highest": true}], "a_sequence_of_hops_that_repeats": [1, 2, 2, 1, 3, 4, 5, 5, 4, 3], "at_the_highest_saddle": "Nearest to the guest are 6 O at 1.93 to 2.14 Å."}, "r2SCAN_as_relaxed_by_sites_in_the_supercell_eV": {"72": 1.5, "270": 1.55}, "structures": {"about": "The cells are the host's r²SCAN ones. The atoms are those within 4.5 Å of the guest, in Å from it, as r²SCAN relaxed them. The saddle needn't lie beside the lowest form.", "space_group": "P4_2/mnm (136)", "conventional_cell_ang": [[4.597, 0.0, 0.0], [0.0, 4.597, 0.0], [0.0, 0.0, 2.953]], "supercell_ang": [[13.791, 0.0, 0.0], [0.0, 13.791, 0.0], [0.0, 0.0, 14.767]], "lowest_form": ["Sn 0.00 0.00 0.00", "O -1.10 0.90 1.46", "O 1.10 -0.90 1.46", "O 1.39 1.49 -0.07", "O -1.39 -1.49 -0.07", "O -0.93 0.90 -1.61", "O 0.93 -0.90 -1.61", "Ti 0.00 0.00 -3.13", "O -1.37 3.22 -0.12", "Ti -1.90 0.11 2.93", "Ti 1.90 -0.11 2.94", "O 1.37 -3.22 -0.12", "O 1.36 1.61 2.84", "O 3.22 -1.46 -0.11", "O -3.22 1.46 -0.11", "O -1.36 -1.61 2.84", "Ti -2.27 2.24 -1.61", "Ti 2.27 -2.25 -1.61", "Ti -2.25 -2.28 -1.61", "Ti 2.25 2.28 -1.61", "O 1.39 1.41 -3.06", "O -1.39 -1.41 -3.06", "Ti -2.30 2.53 1.32", "Ti 2.30 -2.53 1.32", "Ti 2.32 2.51 1.34", "Ti -2.32 -2.51 1.34", "O -3.55 -0.79 1.47", "O 3.55 0.79 1.47", "O 3.67 0.88 -1.57", "O -3.67 -0.88 -1.57", "O 0.93 3.79 1.37", "O -0.93 -3.79 1.37", "O 0.91 3.72 -1.59", "O -0.91 -3.72 -1.58", "Ti 4.46 -0.01 -0.07", "Ti -4.46 0.01 -0.07"], "highest_saddle": ["Sn 0.00 0.00 0.00", "O 0.95 1.68 0.00", "O -1.18 -1.57 0.00", "O 1.15 -0.84 1.45", "O 1.15 -0.84 -1.45", "O -1.45 0.81 1.35", "O -1.45 0.81 -1.35", "Ti -2.85 0.00 0.00", "Ti -0.19 -2.58 -1.54", "Ti -0.19 -2.58 1.54", "Ti -0.13 2.62 1.54", "Ti -0.13 2.62 -1.54", "Ti 3.10 0.35 0.00", "O 0.73 -3.22 0.00", "O 0.70 1.46 2.93", "O 0.70 1.46 -2.93", "O -1.09 3.25 0.00", "O -1.08 -1.42 2.93", "O -1.08 -1.42 -2.93", "Ti 2.02 -0.03 2.93", "Ti 2.02 -0.03 -2.93", "O 3.04 1.05 1.69", "O 3.04 1.05 -1.69", "Ti -2.35 0.00 2.95", "Ti -2.35 0.00 -2.95", "O -3.42 -0.86 1.52", "O -3.42 -0.86 -1.52", "O 3.60 -1.36 0.00", "O -3.93 1.45 0.00", "O 1.23 3.84 -1.50", "O 1.23 3.84 1.50", "O -1.59 -3.76 1.49", "O -1.59 -3.76 -1.49", "O 0.74 -3.20 -3.00", "O 0.74 -3.20 3.00"]}, "warnings_in_any_run_including_those_set_aside": {"cutoff_below_recommended": "The cutoff of 420 eV is below the recommended 500 eV.", "neb_end_point": "The first end point has a residual force of 1.16 eV/Å, so the barrier from this end point is underestimated.", "lost_moment": "An atom or the cell lost its initial magnetic moment.", "barrier_in_doubt": "The path is highest at an end point, so it has no barrier, to the accuracy of force_tolerance.", "no_starting_moments": "The calculation may have missed a lower-energy magnetic state."}, "run_times": ["a first look at one charge, with several r²SCAN relaxations side by side, in our DFT code (73 atoms): 133 s on 16 vCPUs (AMD EPYC).", "a stretch of the search, which is many r²SCAN relaxations and elastic bands, in our DFT code, 4 runs (73 to 271 atoms): 3,412 to 7,126 s each on 16 vCPUs (AMD EPYC).", "r²SCAN single point, in our DFT code, 2 runs (73 atoms): 14 to 18 s each on 16 vCPUs (AMD EPYC).", "r²SCAN single point, at the higher cutoff and on the finer mesh, in our DFT code, 3 runs (271 atoms): 342 to 402 s each on 16 vCPUs (AMD EPYC).", "relaxations in r²SCAN and then in HSE06, in our DFT code (73 atoms): 77 s on 16 vCPUs (AMD EPYC).", "elastic bands in r²SCAN and then in HSE06, with their ends' relaxations, in our DFT code, 2 runs (73 atoms): 376 to 387 s each on 16 vCPUs (AMD EPYC).", "HSE06 single point, in our DFT code (73 atoms): 41 s on 16 vCPUs (AMD EPYC).", "r²SCAN single points that test a closed shell against spin-polarised states, in our DFT code, 3 runs (73 to 271 atoms): 37 to 776 s each on 16 vCPUs (AMD EPYC)."]}